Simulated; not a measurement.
{"formula": "Cu2Sc2O5", "space_group": "Pna2_1", "property": "magnetic ordering temperature, exchange couplings and magnons", "method": {"name": "r²SCAN fit to collinear orders' energies, with a classical Monte Carlo", "program": "The DFT code and UppASD 6.0.2", "known_error": "On insulators in our tests, it came within a quarter of the measured ordering temperature for 8 of 17, and was mostly too high."}, "notes": ["The couplings are from the energies of collinear orders, with the relaxed crystal held. 21 runs were made, in cells of up to 72 atoms. The k-meshes have 12 to 24 points.", "The Curie–Weiss temperature is much rougher than an ordering temperature, and can have the wrong sign where couplings compete.", "With the same couplings, quantum spins S would have mean-field and Curie–Weiss temperatures (S + 1)/S times as large as these classical ones.", "An element's sites are numbered as they come in the structure.", "The remaining notes are on the crystal's structure and ground state.", "r²SCAN can choose the wrong magnetic order, or give one to a crystal that really has none."], "caution": "Some of these results are doubtful; see the notes after them.", "values": {"neel_temperature_K": null}, "structure": {"cell": {"a": 10.439, "b": 3.217, "c": 12.016}, "sites": [["Cu", "4a", 0.0095, 0.1556, 0], ["Cu", "4a", 0.2398, 0.3517, 0.1099], ["Sc", "4a", 0.0397, 0.2829, 0.7202], ["Sc", "4a", 0.2105, 0.2831, 0.3902], ["O", "4a", 0.0682, 0.2158, 0.1546], ["O", "4a", 0.0799, 0.7736, 0.3574], ["O", "4a", 0.1247, 0.2103, 0.555], ["O", "4a", 0.1703, 0.7857, 0.7524], ["O", "4a", 0.1812, 0.2898, 0.9549]], "relaxed_in": "r²SCAN", "starting_structure": "a measured one from the Crystallography Open Database"}, "ground_state": {"method": "r²SCAN", "program": "dft", "energy_above_hull_meV_per_atom": 40, "magnetic_order": "antiferromagnetic"}, "notes_on_the_results": {"notes": ["This fit gave KCuF₃ five times its measured temperature, so with spins on Cu none of the figures below is given as a value.", "They are fitted to E = −Σ J e·e over pairs of unit vectors, so a positive J favours parallel spins. There are 16 couplings, out to 6.2 Å, which take in those of longer bonds. The fit has no separate term for 2 bonds within that reach. The fit misses the energies by 0.01 meV per spin, where those energies span 22 meV per spin. The spins are Cu1 1.0 and Cu2 1.0 μB, by the orders' net moments.", "The chief couplings in meV, each with the first atom's number of such neighbours and how their spins lie: Cu1–Cu2 +7.2 (1 at 2.81 Å, parallel), +9.6 (1 at 3.11 Å, parallel), −0.07 (1 at 3.77 Å, parallel), +2.9 (1 at 4.46 Å, parallel), +0.15 (1 at 5.46 Å, opposed), +0.16 (1 at 5.60 Å, opposed), +0.05 (1 at 5.60 Å, opposed), +0.11 (1 at 5.82 Å, opposed); Cu1–Cu1 +0.33 (2 at 3.22 Å, parallel), +0.13 (2 at 5.25 Å, parallel), +0.03 (2 at 5.84 Å, parallel), −1.2 (2 at 6.09 Å, opposed); Cu2–Cu2 +0.26 (2 at 3.22 Å, parallel), +0.11 (2 at 5.26 Å, parallel), +0.03 (2 at 5.81 Å, parallel), −0.8 (2 at 6.22 Å, opposed).", "All of one atom's couplings add up to: Cu1 +22.6, Cu2 +21.4 meV. In such a sum each counts as positive where it favours this order. In the model, parallel spins lie 1.5 meV per spin above this order, with the structure held.", "In the model this order is stable against every small turn, so no spiral, canting or other order lies lower.", "In a classical Monte Carlo (UppASD) it orders at 45 K, against 85 K in mean field. The Curie–Weiss temperature is +73 K.", "Magnons, by UppASD's linear spin-wave theory without anisotropy: their band is 81 meV wide, and long waves travel at 4.2 km/s in the fastest direction and 2.2 in the slowest.", "The remaining notes are on the crystal's structure and ground state.", "Without a U, the gap in r²SCAN of a compound with moments on an open d shell can be several times too narrow."]}, "run_times": {"this_property": ["r²SCAN single point, 19 runs (spin-polarised): from 33 s (36 atoms, 24 k-points) to 2.3 min (72 atoms, 12 k-points) on 16 vCPUs, summing to 22 min.", "r²SCAN single point, 2 runs (36 atoms, 24 k-points, spin-polarised): 2.4 to 2.9 min each on 4 vCPUs (Intel Xeon).", "UppASD, classical Heisenberg Monte Carlo temperature scan with the model's ground state and spin waves (8 spins and 64 couplings per cell, supercells of some thousands of spins): 21 s on 16 vCPUs (AMD EPYC).", "Together these used 6.3 vCPU-hours."]}}